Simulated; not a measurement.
{"formula": "AgGaO2", "space_group": "Pna2_1", "property": "Seebeck coefficient against doping and temperature", "of": {"carriers": "holes"}, "method": {"name": "Boltzmann equation at a constant relaxation time, on HSE06's bands with spin–orbit coupling, as our own script fitted them to its levels and r²SCAN's", "program": "The DFT code and BoltzTraP2 26.3.1", "known_error": "In our tests on 16 doped crystals with gaps under 1 eV in r²SCAN, it missed 66 measured coefficients by 20 μV/K in the median, and nine in ten by under 70."}, "notes": ["BoltzTraP2 interpolated the bands from 178 k-points that symmetry leaves distinct, and misses further points near the edges by about 2 meV.", "Each mass is that of one parabolic band with as many holes and the same conductivity or Seebeck coefficient.", "The values without an axis are for grains of all orientations side by side.", "While one sign of carrier conducts, the coefficient depends on how the relaxation time changes with energy, and not on its length. The second set of values has scattering in proportion to the density of states, which in doped crystals missed measurements by more, nearly always falling short, and sometimes had the wrong sign.", "Doping only moves the Fermi level in the static crystal's bands, which is crude at 10²¹ per cm³. Phonon drag and polarons are left out, and whether the crystal can be so doped or so heated isn't calculated.", "The remaining notes are on the crystal's structure and ground state.", "A real form can lie above another if it is made at high pressure or temperature. DFT can also misrank two forms, as r²SCAN puts rutile above anatase, and hcp Co above bcc.", "r²SCAN puts Cu's and Ag's filled d levels too high, so such a compound's gap is typically 0.8 to 1.5 eV too narrow, and can close."], "caution": "Some of these results are doubtful; see the notes after them.", "structure": {"cell": {"a": 5.531, "b": 7.161, "c": 5.504}, "sites": [["Ag", "4a", 0.0479, 0.1292, 0], ["Ga", "4a", 0.0624, 0.6243, 0.0035], ["O", "4a", 0.0395, 0.5814, 0.3327], ["O", "4a", 0.1173, 0.1669, 0.4267]], "relaxed_in": "r²SCAN", "starting_structure": "a measured one from the Crystallography Open Database"}, "values": {"net_doping_per_cm3": [1e+18, 1e+19, 1e+20, 1e+21], "seebeck_coefficient_microvolt_per_K": {"300 K": [778, 580, 382, 188], "600 K": [846, 648, 449, 252], "900 K": [879, 682, 484, 286]}, "seebeck_coefficient_with_scattering_by_density_of_states_microvolt_per_K": {"300 K": [722, 524, 328, 147], "600 K": [812, 614, 416, 222], "900 K": [690, 660, 462, 266]}, "seebeck_coefficient_by_axis_microvolt_per_K": {"a": {"300 K": [763, 565, 368, 178], "600 K": [843, 645, 447, 251], "900 K": [880, 683, 484, 287]}, "b": {"300 K": [778, 579, 381, 186], "600 K": [838, 640, 441, 243], "900 K": [867, 669, 471, 272]}, "c": {"300 K": [792, 594, 396, 199], "600 K": [866, 668, 469, 273], "900 K": [903, 706, 508, 310]}}, "conductivity_over_relaxation_time_1e18_per_ohm_m_s": {"300 K": [0.0048, 0.047, 0.47, 4.3], "600 K": [0.0032, 0.032, 0.31, 3.0], "900 K": [0.0024, 0.024, 0.24, 2.3]}, "conductivity_over_relaxation_time_by_axis_1e18_per_ohm_m_s": {"a": {"300 K": [0.0028, 0.028, 0.27, 2.4], "600 K": [0.0017, 0.017, 0.17, 1.6], "900 K": [0.0013, 0.013, 0.13, 1.3]}, "b": {"300 K": [0.0083, 0.083, 0.83, 7.6], "600 K": [0.0054, 0.054, 0.53, 5.0], "900 K": [0.0039, 0.039, 0.39, 3.7]}, "c": {"300 K": [0.0031, 0.031, 0.31, 3.0], "600 K": [0.0024, 0.024, 0.24, 2.3], "900 K": [0.002, 0.02, 0.2, 2.0]}}, "fermi_level_below_the_valence_band_top_eV": {"300 K": [-0.18, -0.12, -0.06, 0.01], "600 K": [-0.41, -0.29, -0.17, -0.05], "900 K": [-0.66, -0.48, -0.3, -0.12]}, "conductivity_mass_in_electron_masses": {"300 K": [5.9, 5.9, 6.0, 6.5], "600 K": [8.9, 8.9, 9.0, 9.5], "900 K": [12, 12, 12, 12]}, "seebeck_mass_in_electron_masses": {"300 K": [9.1, 9.1, 9.0, 8.6], "600 K": [7.7, 7.7, 7.6, 7.5], "900 K": [6.7, 6.7, 6.7, 6.5]}, "highest_power_factor_over_relaxation_time_1e10_W_per_m_K2_s": {"300 K": 15, "600 K": 19, "900 K": 19}, "doping_at_that_power_factor_per_cm3": {"300 K": 1e+21, "600 K": 1e+21, "900 K": 1e+21}, "seebeck_coefficient_at_that_power_factor_microvolt_per_K": {"300 K": 188, "600 K": 252, "900 K": 286}, "gap_of_these_bands_eV": 1.78}, "ground_state": {"method": "r²SCAN", "program": "dft", "energy_above_hull_meV_per_atom": 89, "magnetic_order": "none"}, "notes_on_the_results": {"notes": ["The holes are so heavy that they may hop rather than move in bands, which the calculation assumes.", "The bands are r²SCAN's, corrected by a fit to HSE06's own levels at 38 k-points. Near the edges the fit misses a point that is left out of it by about 4 meV, on average.", "The bands have a gap of 1.78 eV, against a gap of 0.64 eV in r²SCAN with spin–orbit coupling.", "Within 0.3 eV of their top, the valence bands have maxima at a point near k = (0.38, 0.28, 0) (4 valleys, with one spin), at the zone-boundary point k = (0, 0.5, 0.5) (one valley, with one spin, 0.03 eV lower), at the zone-boundary point k = (0, 0.5, 0.5) (one valley, 0.08 eV lower), at the zone-boundary point k = (0.5, 0, 0) (one valley, 0.12 eV lower) and further off at other points. Here k is in the reciprocal axes of the conventional cell. Valleys with a barrier of under 15 meV between them count as one. Where the coupling parts the spins, a valley that is named for a point may lie beside it.", "At 900 K and light doping, the undoped crystal's own electrons and holes shrink the second set's values, which then hang on the gap.", "The highest power factor is sought among the dopings of 10¹⁷ to 10²¹ per cm³ that give the coefficient the carriers' own sign, and leave the Fermi level within 0.5 eV of the gap. At 300, 600 and 900 K it is still rising at one of those limits.", "The remaining notes are on the crystal's structure and ground state.", "The crystal lies 89 meV per atom above another structure of this formula, one from the Materials Project in space group P6_3/mmc."]}, "run_times": {"this_property": ["r²SCAN+SOC single point with band energies, 6 runs (16 atoms, 96 k-points): from 26 s (bands at 8 k-points) to 54 s (bands at 63 k-points) on 16 vCPUs (AMD EPYC), summing to 3.9 min.", "Gaussian-process model of a hybrid's correction to the bands, 3 runs: 1 to 2 s each on 4 vCPUs (Intel Xeon), summing to 5 s.", "HSE06+SOC single point with band energies, 4 runs (16 atoms, 3×3×3 k-mesh, light settings): from 1.9 min (bands at 6 k-points) to 3.2 min (bands at 9 k-points) on 32 vCPUs, summing to 10 min.", "BoltzTraP2, band interpolation and Boltzmann transport (16 atoms, 26 bands, 178 irreducible k-points): 9 s on 4 vCPUs (Intel Xeon).", "BoltzTraP2, band interpolation and search for valleys (16 atoms, 26 bands, 178 irreducible k-points): 3 s on 4 vCPUs (Intel Xeon).", "Together these used 6.5 vCPU-hours."]}}